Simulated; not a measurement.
{"formula": "Rb3BiBr6", "space_group": "Pnma", "property": "Bader charges", "method": {"name": "r²SCAN+rVV10, with Bader's analysis of the density", "program": "our DFT code", "known_error": "In our tests on over 100 crystals, our DFT code's and VASP's mean charges of an element differed by 0.01 e in the median, and by about 0.3 e at most, in perchlorates, where our DFT code's match a calculation with all the electrons."}, "notes": ["A Bader charge is not an oxidation state: in a salt it's usually smaller, and in an alloy it also counts how the atoms share the space.", "Our own script averages the atoms' charges, and gives any maximum of the density on a bond between two like atoms of a non-metal or metalloid to those atoms.", "The values leave out spin–orbit coupling.", "The remaining notes are on the crystal's structure and ground state.", "Without spin–orbit coupling, the gap in r²SCAN+rVV10 of a compound of Pb, Bi or Po can be far wider than the real one, as it is in PbTe and Bi₂Te₃.", "With spin–orbit coupling a gap in r²SCAN+rVV10 is usually too narrow, so it needn't be nearer the real one than the gap without."], "caution": "The crystal's structure or ground state is in some doubt; see the notes after the results.", "values": {"mean_charges_e": {"Rb": 0.86, "Bi": 1.52, "Br": -0.68}, "mean_basin_volumes_Å3": {"Rb": 29.0, "Bi": 21.7, "Br": 41.7}}, "structure": {"cell": {"a": 13.166, "b": 26.709, "c": 8.397}, "sites": [["Rb", "8d", 0.0102, 0.1578, 0.0752], ["Rb", "8d", 0.1565, 0.1597, 0.5668], ["Rb", "8d", 0.1779, 0.5449, 0.5673], ["Bi", "4a", 0, 0, 0], ["Bi", "4c", 0.3324, 0.25, 0.9949], ["Br", "4c", 0.0305, 0.25, 0.357], ["Br", "4c", 0.1331, 0.25, 0.8571], ["Br", "8d", 0.0707, 0.0484, 0.289], ["Br", "8d", 0.1088, 0.6706, 0.2888], ["Br", "8d", 0.1187, 0.0683, 0.8196], ["Br", "8d", 0.1718, 0.5634, 0.9959], ["Br", "8d", 0.2258, 0.6704, 0.7099]], "relaxed_in": "r²SCAN+rVV10", "starting_structure": "a calculated one from the Materials Project"}, "ground_state": {"method": "r²SCAN+rVV10", "program": "our DFT code", "energy_above_hull_meV_per_atom": 0, "magnetic_order": "none"}, "notes_on_the_results": {"notes": ["The basins leave out 3% of the cell, where the density is under 0.001 electrons per bohr³.", "The remaining notes are on the crystal's structure and ground state.", "The ground state's band edges weren't searched for again with spin–orbit coupling, so its gap with that may be too wide."]}, "run_times": {"this_property": ["Our DFT code, r²SCAN+rVV10 single point with Bader charges (80 atoms, 12 k-points): 1.9 min on 16 vCPUs (Intel Xeon)."]}}